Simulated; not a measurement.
{"formula": "Ni3TiSe2S2", "space_group": "Cmm2", "property": "refractive index and optical absorption", "method": {"name": "r²SCAN by independent particles, moved to HSE06's gap, without excitons, local fields, phonons or spin–orbit coupling", "program": "dft", "known_error": "Our tests don't cover a spectrum that fails its checks."}, "notes": ["HSE06 can open a false gap in a magnetic chalcogenide, pnictide or intermetallic compound of V, Cr, Fe, Co or Ni that is really a metal, or make a real gap far too wide: in one of our tests three times the measured one.", "The remaining notes are on the crystal's structure and ground state.", "r²SCAN's large moments can open a gap in a chalcogenide or pnictide of Fe, Co or Ni that is really a metal, as FeSe is, though a real gap may also be over twice as wide.", "r²SCAN can choose the wrong magnetic order, or give one to a crystal that really has none."], "caution": "Some of these results are doubtful; see the notes after them.", "values": {"refractive_index_at_589_nm": null, "onset_of_direct_absorption_at_1_per_μm_eV": null}, "structure": {"cell": {"a": 7.458, "b": 7.827, "c": 5.375}, "sites": [["Ni", "2a", 0, 0, 0], ["Ni", "4c", 0.25, 0.25, 0.4588], ["Ti", "2a", 0, 0, 0.5014], ["Se", "4e", 0, 0.2556, 0.7465], ["S", "4d", 0.2444, 0, 0.247]], "relaxed_in": "r²SCAN", "starting_structure": "a calculated one from the Open Quantum Materials Database"}, "ground_state": {"method": "r²SCAN", "program": "dft", "energy_above_hull_meV_per_atom": 99, "magnetic_order": "antiferromagnetic"}, "notes_on_the_results": {"notes": ["The unshifted direct gap is under 0.15 eV. The dipoles grow as one over that gap, and a shift doesn't shrink them, so the absorption near the edge can be far too high. So none of the figures in these notes is given as a value.", "Optical spectrum by independent particles, in the DFT code with r²SCAN, without excitons, local fields, phonons or spin–orbit coupling. Every transition is moved up by 1.27 eV, which makes the least direct gap 1.36 eV, as in HSE06. The band gap in HSE06 is 1.13 eV, and without phonons nothing is absorbed between the two.", "The transition across r²SCAN's least direct gap is weak: its Kane energy 2|p|²/m is 0.10 eV, as a mean over polarisations (0.05 along a, 0.20 along b and 0.04 along c). No transition at that point up to 3.0 eV higher has a mean Kane energy of 1 eV. But absorption is strong just above that gap, from transitions at other k-points, so this one doesn't describe the edge, which is given no Kane energy.", "Averaged over polarisations, absorption reaches 1 per μm (10⁴ cm⁻¹) at 1.36 eV, which is 0.23 eV above the band gap of 1.13 eV, and 10 per μm at 1.36 eV. At 589 nm (2.10 eV) it is 77 per μm.", "Up to 8 eV, the mean ε₂, smoothed by 0.1 eV, has peaks of 42 at 1.7 eV, 8.4 at 4.9 eV and 6.2 at 7.4 eV.", "With the ions held, the mean permittivity is 18.16 in the static limit, for a long-wave index of 4.26 and a birefringence of 0.990. At 589 nm the mean refractive index is 2.35 (3.05 along a, 1.76 along b and 2.63 along c), with a birefringence of 1.389. That photon's energy lies above the direct gap, so the index there is the real part of a complex one, and can change fast with the wavelength. The mean index doesn't rise from 656 nm to 486, where it is 3.96 and 1.81, so it has no Abbe number.", "Sunlight (AM1.5G) offers 43.4 mA/cm² above the band gap of 1.13 eV, of which a film 500 nm thick on a mirror, with no reflection at its front, absorbs 34.2 by direct transitions. With only the radiative loss of a perfect absorber with that gap, the film's efficiency would be 26.2%.", "The shift exceeds the gap that it corrects, so the strength of the absorption near the edge is uncertain. In a magnet one shift for all transitions is crude, and those within an ion's own shell, which colour many such crystals, are missing. Its magnetic order, with its orbitals, has less symmetry than the given structure, and so adds to any difference between polarisations. Domains, or warmth, would average that part out.", "The order of its spins splits polarisations that the given structure makes alike, so the spread of the onsets is unsure, and the birefringence may owe something to that order.", "The remaining notes are on the crystal's structure and ground state.", "In its magnetic order, a distortion strains the crystal by up to 0.5% and shifts atoms by up to 0.03 Å, which is averaged out in the structure that is given."]}, "run_times": {"this_property": ["HSE06 single point with band energies (16 atoms, 24 k-points, bands at 8 k-points, spin-polarised): 3.3 min on 16 vCPUs (AMD EPYC).", "r²SCAN single point with independent-particle optics (16 atoms, 300 k-points, 150-point k-mesh for the optics, 211 bands, k·p interpolation between the k-points, spin-polarised): 3.7 min on 16 vCPUs (AMD EPYC).", "r²SCAN single point with independent-particle optics (16 atoms, 300 k-points, 1 k-point for the optics, 60 empty bands, spin-polarised): 3.4 min on 16 vCPUs (AMD EPYC).", "Together these used 2.8 vCPU-hours."]}}